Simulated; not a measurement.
{"material": "amorphous SiO₂/largely crystalline HfO₂ with an oxide layer of 75% Sc and 25% Nb", "family": "dipole layers between amorphous silica and largely crystalline hafnia", "design": {"dopant": "Sc", "codopant": "Nb", "share": 25}, "added_cations_1e14_per_cm2": {"Nb": 1.81, "Sc": 5.44}, "method": "Learned potentials made this structure. NEP89 quenched the two films, and PET-MAD relaxed them, and then, with every mass set to 25 u, melted the middle of the stack at 5000 K, held it at 3200 K for 4.5 ps, cooled it to 1400 K in 9 ps and then to 100 K, and relaxed it. r²SCAN at 500 eV (PAW, Γ point, dipole correction) then relaxed it for up to 12 steps, towards 0.12 eV/Å. Atoms tagged 0 stayed where the potentials put them, and those tagged 2 moved as one body. The undoped stacks' and crystalline oxides' values were calculated beforehand in the DFT code, with the same PAW files. A threshold shift is the vacuum step of a blank, which is the same stack with a layer of HfO₂, less this stack's.", "check_against_measurements": "This method missed its check: for six elements, differences between mean shifts were 0.32 V off, where 0.25 was allowed and predicting no change gives 0.44. That supports a large change's direction, and not its size. The other quantities are unchecked. No measured shift was compared for Nb. Measured with Sc alone, in other stacks: −0.05 V for a whole film of its oxide, with fixed charge taken out (Adachi et al., ECS Transactions 11(4), 157, 2007).", "limits": "There is no silicon channel, gate metal or fixed charge, and the layer was put at the interface by hand. The potentials have no explicit long-range electrostatics. PET-MAD's energies favour large dipoles more than r²SCAN's do, so it probably exaggerates differences between layers. The slab's free faces can set its gap. The melt's height is fixed by an assumed volume for each oxide, which the added thickness mostly repeats.", "note": "This is one small glass. Its step scatters from glass to glass by 0.6 to 1.2 V, depending on the layer, so only the mean of many is a prediction. A state's shares are as the DFT code divides it among the atoms, and another division would give other shares.", "zero_of_the_shifts": "The blank only adds HfO₂ to HfO₂, which should shift nothing, yet its vacuum step lies 0.26 ± 0.05 V from that of the stack with no layer, for an unknown cause. So the zero of these shifts is unsure by about that much, and those from the blank were mostly more negative than the measured ones. This layer's mean shift is negative from the blank and positive from the stack with no layer, so the calculation doesn't show which way it moves a threshold.", "threshold_shift_of_all_cells_V": {"mean": -0.209, "standard_error": 0.058, "cells": 128, "mean_from_the_stack_with_no_layer": 0.055}, "r2SCAN": {"vacuum_step_hafnia_less_silica_eV": -1.304, "slab_gap_eV": 2.936, "highest_filled_state_shares": {"O": 0.96, "Si": 0.0, "Hf": 0.04, "Sc": 0.0, "Nb": 0.0}, "lowest_empty_state_shares": {"O": 0.28, "Si": 0.0, "Hf": 0.03, "Sc": 0.04, "Nb": 0.65}, "threshold_shift_V": 0.028, "largest_force_left_eV_per_angstrom": 0.119, "dopants": {"Nb": {"effective_coordination_number": 4.24, "oxygen_bond_angstrom": 1.885, "share_of_its_oxygens_on_Si": 0.25, "share_of_its_oxygens_on_Hf": 0.38}, "Sc": {"effective_coordination_number": 4.27, "oxygen_bond_angstrom": 2.032, "share_of_its_oxygens_on_Si": 0.5, "share_of_its_oxygens_on_Hf": 0.5}}, "Si_O_Si_bridges": 40, "oxygens_on_one_Si": 16, "O_O_bonds": 0}, "structure_from_the_learned_potentials": {"cell_angstrom": [10.5, 10.5, 29.0], "elements": "O O O O O O Si O Si Si Si O O O O O Si Si Si O O O O O O Si Si Si O O O Si O O O O Si O O O O Si O O O O Si Si O O Si Si O O Si O O O O O Si Si Si Si O O O Si O O O Si O O Hf O O Hf Hf Hf O O O Hf O O O O Hf O O O Hf O O Hf O O O O Hf O Hf O O Hf O O O O O O Hf Hf Hf O Hf Hf O O O Hf Hf O Hf O O O Hf O Hf O O O O O O O O Hf Hf O O Hf O Sc O O Sc O O O O O O Sc Sc Nb O O O O Sc Sc Nb O", "tags": "0100011001001011101011011001110111101000011011110111000011000001101010102222111211211221221221212221112212222111221111111222111212112121212222111111111111111111111111", "positions_angstrom": [[2.609, 7.785, 8.23], [5.846, 5.573, 12.046], [5.663, 5.964, 8.447], [4.306, 8.141, 6.282], [8.296, 1.01, 6.119], [7.146, 7.922, 12.626], [8.319, 1.31, 8.824], [8.242, 5.737, 7.442], [5.286, 4.387, 8.381], [9.809, 7.012, 9.313], [10.488, 8.053, 6.396], [6.395, 3.799, 7.372], [10.108, 1.386, 12.631], [2.153, 3.563, 5.662], [5.35, 3.909, 9.901], [2.157, 6.716, 10.682], [0.084, 2.756, 11.895], [8.825, 5.439, 5.956], [3.013, 7.762, 9.778], [3.838, 4.085, 7.719], [3.264, 4.251, 14.44], [0.206, 6.54, 12.796], [0.274, 1.742, 5.952], [3.963, 3.624, 12.018], [3.172, 1.662, 13.656], [6.728, 1.001, 6.449], [0.624, 3.317, 6.196], [3.025, 3.212, 13.244], [8.158, 7.134, 9.463], [3.508, 0.96, 16.174], [6.477, 1.127, 8.077], [4.625, 9.357, 9.908], [9.397, 3.79, 12.32], [4.632, 7.682, 10.05], [5.564, 10.077, 10.941], [6.797, 8.0, 7.466], [10.177, 3.763, 9.085], [1.538, 8.068, 5.878], [9.853, 0.628, 8.146], [2.889, 5.972, 6.207], [6.051, 10.086, 6.025], [1.053, 7.38, 11.691], [1.924, 8.41, 12.606], [4.785, 4.361, 5.302], [7.019, 3.484, 14.912], [0.394, 2.935, 10.321], [2.961, 0.468, 14.756], [3.085, 8.15, 13.754], [9.567, 6.902, 5.658], [10.1, 5.379, 9.443], [7.525, 10.206, 14.456], [5.94, 6.87, 13.01], [9.976, 4.324, 5.626], [4.895, 9.647, 8.347], [7.15, 6.618, 8.259], [6.222, 2.207, 5.465], [3.661, 9.574, 14.297], [10.37, 7.833, 10.645], [7.487, 4.775, 5.193], [0.604, 3.731, 7.751], [3.409, 4.463, 6.185], [5.507, 8.925, 7.028], [6.265, 3.812, 5.751], [5.431, 4.08, 11.502], [2.989, 9.38, 10.183], [0.049, 7.833, 8.048], [8.758, 2.919, 8.86], [2.859, 7.511, 6.647], [6.567, 3.088, 12.012], [9.984, 9.557, 6.047], [8.936, 9.681, 13.751], [9.77, 0.587, 6.54], [8.864, 3.628, 21.793], [1.871, 8.879, 21.8], [7.114, 10.293, 22.278], [3.614, 1.233, 23.807], [6.029, 8.851, 17.807], [3.396, 1.931, 17.907], [0.211, 3.41, 16.674], [5.366, 2.38, 23.381], [1.777, 6.166, 17.643], [8.885, 4.521, 17.054], [3.619, 8.924, 23.758], [1.947, 9.543, 19.462], [4.563, 2.822, 19.367], [1.867, 6.157, 21.99], [7.117, 6.484, 23.802], [6.806, 6.102, 17.042], [7.115, 5.043, 22.277], [1.866, 3.629, 21.796], [4.234, 7.054, 16.459], [5.369, 3.626, 21.794], [3.615, 10.292, 22.282], [0.553, 7.855, 19.693], [8.865, 8.877, 21.796], [5.172, 4.884, 19.105], [0.117, 6.484, 23.805], [5.364, 0.906, 21.993], [7.116, 1.234, 23.803], [6.962, 0.616, 13.241], [8.947, 4.686, 19.207], [5.714, 6.771, 19.473], [8.865, 2.381, 23.378], [3.617, 3.675, 23.752], [3.79, 10.23, 20.125], [1.868, 7.628, 23.382], [1.866, 0.907, 21.992], [0.115, 1.235, 23.805], [3.618, 6.482, 23.803], [3.222, 7.863, 19.51], [6.643, 9.145, 15.279], [9.932, 2.896, 14.798], [0.116, 10.294, 22.281], [3.616, 5.043, 22.276], [9.19, 8.432, 19.688], [1.384, 0.065, 14.727], [6.252, 1.758, 19.702], [2.961, 5.222, 16.162], [7.04, 4.051, 19.686], [3.481, 5.18, 20.139], [4.499, 4.566, 17.293], [5.367, 7.629, 23.378], [1.866, 2.38, 23.38], [0.115, 8.925, 23.756], [5.142, 8.634, 19.705], [2.211, 3.371, 17.066], [8.03, 1.572, 18.678], [8.866, 0.904, 21.99], [1.864, 6.276, 19.619], [5.364, 8.878, 21.794], [10.129, 0.836, 14.683], [6.781, 10.191, 20.131], [5.367, 6.155, 21.988], [10.491, 1.34, 16.684], [7.113, 8.926, 23.753], [8.8, 5.617, 14.341], [7.116, 3.677, 23.754], [5.545, 1.04, 18.011], [0.113, 3.676, 23.752], [0.116, 5.044, 22.278], [8.866, 7.629, 23.381], [8.867, 6.156, 21.99], [0.029, 10.266, 20.154], [10.058, 1.049, 18.614], [6.34, 6.428, 14.6], [9.161, 7.606, 13.82], [1.832, 1.085, 18.774], [8.624, 6.649, 19.11], [1.069, 7.759, 16.413], [0.178, 5.186, 20.156], [10.211, 3.089, 18.654], [8.127, 0.702, 15.597], [1.565, 9.204, 17.579], [2.369, 7.228, 14.896], [8.96, 9.682, 18.146], [7.877, 2.631, 13.223], [0.092, 4.753, 13.783], [5.902, 7.592, 16.365], [0.881, 4.992, 15.562], [4.43, 7.452, 13.154], [1.421, 3.401, 12.714], [8.165, 0.587, 10.239], [7.322, 9.926, 11.575], [7.23, 0.051, 17.451], [7.632, 5.011, 15.631], [9.836, 7.88, 15.543]]}, "structure_after_r2SCAN": {"cell_angstrom": [10.5, 10.5, 29.0], "elements": "O O O O O O Si O Si Si Si O O O O O Si Si Si O O O O O O Si Si Si O O O Si O O O O Si O O O O Si O O O O Si Si O O Si Si O O Si O O O O O Si Si Si Si O O O Si O O O Si O O Hf O O Hf Hf Hf O O O Hf O O O O Hf O O O Hf O O Hf O O O O Hf O Hf O O Hf O O O O O O Hf Hf Hf O Hf Hf O O O Hf Hf O Hf O O O Hf O Hf O O O O O O O O Hf Hf O O Hf O Sc O O Sc O O O O O O Sc Sc Nb O O O O Sc Sc Nb O", "tags": "0100011001001011101011011001110111101000011011110111000011000001101010102222111211211221221221212221112212222111221111111222111212112121212222111111111111111111111111", "positions_angstrom": [[2.609, 7.785, 8.23], [5.735, 5.696, 11.99], [5.663, 5.964, 8.447], [4.306, 8.141, 6.282], [8.296, 1.01, 6.119], [7.023, 8.042, 12.545], [8.322, 1.321, 8.806], [8.242, 5.737, 7.442], [5.286, 4.387, 8.381], [9.792, 7.024, 9.301], [10.488, 8.053, 6.396], [6.395, 3.799, 7.372], [10.017, 1.447, 12.617], [2.153, 3.563, 5.662], [5.345, 3.92, 9.899], [2.11, 6.798, 10.697], [0.015, 2.795, 11.865], [8.825, 5.439, 5.956], [2.982, 7.82, 9.782], [3.838, 4.085, 7.719], [3.161, 4.345, 14.397], [0.138, 6.644, 12.768], [0.274, 1.742, 5.952], [3.853, 3.764, 11.957], [3.166, 1.761, 13.596], [6.728, 1.001, 6.449], [0.624, 3.317, 6.196], [2.947, 3.308, 13.196], [8.145, 7.131, 9.461], [3.388, 1.094, 16.134], [6.477, 1.127, 8.077], [4.574, 9.432, 9.905], [9.336, 3.844, 12.249], [4.592, 7.757, 10.089], [5.485, 10.202, 10.926], [6.797, 8.0, 7.466], [10.164, 3.779, 9.072], [1.538, 8.068, 5.878], [9.853, 0.628, 8.146], [2.889, 5.972, 6.207], [6.051, 10.086, 6.025], [0.987, 7.481, 11.67], [1.825, 8.555, 12.558], [4.785, 4.361, 5.302], [6.886, 3.62, 14.937], [0.364, 2.942, 10.301], [2.877, 0.597, 14.709], [2.969, 8.272, 13.713], [9.567, 6.902, 5.658], [10.099, 5.396, 9.435], [7.4, 10.33, 14.432], [5.818, 7.0, 12.945], [9.976, 4.324, 5.626], [4.895, 9.647, 8.347], [7.15, 6.618, 8.259], [6.222, 2.207, 5.465], [3.551, 9.68, 14.283], [10.317, 7.896, 10.608], [7.487, 4.775, 5.193], [0.604, 3.731, 7.751], [3.409, 4.463, 6.185], [5.507, 8.925, 7.028], [6.265, 3.812, 5.751], [5.347, 4.186, 11.491], [2.934, 9.446, 10.13], [0.049, 7.833, 8.048], [8.749, 2.936, 8.824], [2.859, 7.511, 6.647], [6.465, 3.22, 12.077], [9.984, 9.557, 6.047], [8.802, 9.78, 13.732], [9.77, 0.587, 6.54], [8.702, 3.749, 21.717], [1.709, 9.0, 21.724], [6.953, 10.414, 22.203], [3.453, 1.354, 23.731], [5.847, 9.004, 17.737], [3.243, 2.052, 17.871], [0.059, 3.538, 16.613], [5.204, 2.501, 23.305], [1.644, 6.288, 17.57], [8.791, 4.735, 16.98], [3.458, 9.045, 23.682], [1.778, 9.667, 19.39], [4.4, 2.954, 19.326], [1.706, 6.278, 21.915], [6.955, 6.604, 23.727], [6.669, 6.258, 16.975], [6.954, 5.163, 22.201], [1.705, 3.75, 21.72], [4.087, 7.161, 16.384], [5.207, 3.747, 21.718], [3.454, 10.413, 22.206], [0.378, 7.985, 19.632], [8.704, 8.998, 21.721], [5.01, 5.001, 19.054], [-0.044, 6.604, 23.729], [5.203, 1.026, 21.917], [6.955, 1.355, 23.727], [6.872, 0.759, 13.22], [8.784, 4.843, 19.122], [5.522, 6.904, 19.398], [8.703, 2.501, 23.302], [3.456, 3.796, 23.676], [3.628, 10.372, 20.047], [1.707, 7.749, 23.307], [1.705, 1.028, 21.916], [-0.046, 1.356, 23.729], [3.456, 6.602, 23.727], [3.05, 7.997, 19.449], [6.488, 9.271, 15.212], [9.769, 3.005, 14.74], [-0.046, 10.415, 22.205], [3.455, 5.163, 22.201], [9.022, 8.579, 19.622], [1.291, 0.243, 14.663], [6.08, 1.875, 19.648], [2.833, 5.316, 16.111], [6.886, 4.22, 19.63], [3.312, 5.309, 20.063], [4.373, 4.674, 17.234], [5.205, 7.75, 23.303], [1.705, 2.501, 23.305], [-0.046, 9.046, 23.68], [4.97, 8.762, 19.634], [2.061, 3.496, 17.04], [7.851, 1.711, 18.625], [8.704, 1.025, 21.914], [1.702, 6.408, 19.546], [5.203, 8.998, 21.718], [10.012, 0.938, 14.648], [6.627, 10.3, 20.053], [5.205, 6.275, 21.912], [10.358, 1.471, 16.631], [6.952, 9.047, 23.677], [8.664, 5.693, 14.222], [6.955, 3.798, 23.679], [5.375, 1.167, 17.969], [-0.048, 3.797, 23.676], [-0.046, 5.165, 22.202], [8.705, 7.75, 23.306], [8.705, 6.277, 21.915], [-0.137, 10.402, 20.089], [9.906, 1.184, 18.551], [6.232, 6.574, 14.532], [9.042, 7.7, 13.747], [1.663, 1.204, 18.708], [8.459, 6.804, 19.052], [0.936, 7.853, 16.346], [0.014, 5.318, 20.071], [10.034, 3.214, 18.582], [8.0, 0.819, 15.576], [1.413, 9.31, 17.507], [2.22, 7.338, 14.818], [8.808, 9.839, 18.08], [7.799, 2.762, 13.254], [-0.015, 4.843, 13.71], [5.746, 7.734, 16.315], [0.759, 5.091, 15.486], [4.305, 7.572, 13.102], [1.337, 3.445, 12.7], [8.158, 0.627, 10.23], [7.244, 10.04, 11.576], [7.069, 0.196, 17.406], [7.5, 5.177, 15.565], [9.685, 7.937, 15.484]]}, "run_times": ["melt and quench of 2 cells with the learned potential PET-MAD, 64 runs (166 atoms): 2,977 to 4,756 s each on 4 vCPUs (AMD EPYC, Intel Xeon).", "r²SCAN relaxation, 128 runs (166 atoms): 106 to 1,069 s each on 16 vCPUs (AMD EPYC, Intel Xeon).", "HSE06 single point, 4 runs (166 atoms): 467 to 502 s each on 16 vCPUs (AMD EPYC)."]}